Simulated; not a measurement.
{"formula": "Ba2YTaO6", "space_group": "I4/m", "property": "quasiparticle band gap", "method": {"name": "G₀W₀ from r²SCAN, without phonons or spin–orbit coupling, but for the values that name the coupling", "program": "dft", "known_error": "In our tests on 47 oxides of early transition metals, G₀W₀ from r²SCAN was nearly always too wide: by 0.3 eV on average against ten band gaps, and by 1.2 against 37 edges of absorption. With Ti, V or Cr that is probably partly because our basis is incomplete."}, "notes": ["For the gap with spin–orbit coupling, each band edge is moved as the coupling moves it in r²SCAN.", "Excitons absorb light below this gap: by some tens of meV in a covalent semiconductor, by up to several tenths of an eV in an oxide, and by 1 to 4 eV where molecular ions or separate groups, such as NO₂⁻ or VO₄³⁻, hold them.", "The DFT code gives the quasiparticle levels, and our own scripts extrapolate them in plane waves and k-points and interpolate them onto a denser mesh of k-points.", "Coordinates of k are in the reciprocal axes of the conventional cell."], "caution": "Some of these results are doubtful; see the notes after them.", "values": {"band_gap_eV": 5.59, "gap_type": "indirect, but nearly direct", "valence_top_at": "zone-boundary point k = (0, 0, 1)", "conduction_bottom_at": "Γ", "least_direct_gap_eV": 5.64, "least_direct_gap_at": "Γ", "numerical_error_eV": 0.09, "quasiparticle_weight_at_valence_top": 0.76, "quasiparticle_weight_at_conduction_bottom": 0.82, "gap_between_the_same_states_in_r²SCAN_eV": 4.09, "gap_between_the_same_states_with_bare_exchange_eV": 14.0, "band_gap_with_spin_orbit_eV": 5.52, "least_direct_gap_with_spin_orbit_eV": 5.56}, "measured": ["Measured on Ba2YTaO6 (Fm-3m): band gap 4.6 eV (powder, diffuse reflectance)."], "structure": {"cell": {"a": 5.965, "c": 8.48}, "sites": [["Ba", "4d", 0, 0.5, 0.25], ["Y", "2a", 0, 0, 0], ["Ta", "2b", 0, 0, 0.5], ["O", "4e", 0, 0, 0.2645], ["O", "8h", 0.2394, 0.29, 0]], "relaxed_in": "r²SCAN", "starting_structure": "a calculated one from the Materials Project"}, "ground_state": {"method": "r²SCAN", "program": "dft", "energy_above_hull_meV_per_atom": 0, "band_gap_eV": 4.09, "band_gap_with_spin_orbit_eV": 4.02, "magnetic_order": "none"}, "notes_on_the_results": {"notes": ["Other k-points, in another valley or along a flat band, lie so near an edge in energy that whether the gap is direct is too close to tell. Taken at face value, the valence band is 0.01 eV lower at the zone-boundary point k = (0.5, 0.5, 0) than at the zone-boundary point k = (0, 0, 1), and the conduction band is 0.03 eV higher at a point near k = (0.19, 0.19, 0) than at Γ.", "In r²SCAN the valence-band top is at Γ, where G₀W₀'s band is too near its own top to tell which is higher.", "On 27 k-points, with the screening and the empty bands cut off at 100 eV, G₀W₀'s gap is an unconverged 5.22 eV. Extrapolating the mesh, from 16 and 27 points, changes that by −0.02 eV. Extrapolating the basis, by runs with harder PAW files and cutoffs of up to 260 eV on a coarser mesh, and by a remainder that is fitted to higher cutoffs in small cells, changes it by +0.40 eV. The numerical error is about ±0.09 eV, mostly from the basis."]}, "run_times": {"this_property": ["G₀W₀@r²SCAN quasiparticle energies with their ground state, 6 runs (10 atoms): from 6 s (4 k-points, 383 bands, 100 eV screening cutoff) to 36 s (4 k-points, 1,483 bands, 260 eV screening cutoff) on 4 vCPUs (AMD EPYC), summing to 89 s.", "r²SCAN single point with band energies (10 atoms, 4×4×4 k-mesh, bands at 7 k-points): 4 s on 4 vCPUs (AMD EPYC 9R14).", "r²SCAN+SOC single point with band energies (10 atoms, 4×4×4 k-mesh, with a search for the band edges over many further k-points): 17 s on 4 vCPUs (Intel Xeon 6975P-C).", "Together these used 7.3 vCPU-minutes."]}}